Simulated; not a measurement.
{"formula": "Ba3AgZn2", "space_group": "P4/mmm", "property": "orbital make-up of the electronic states", "method": {"name": "r²SCAN, with Löwdin's projections of the states", "program": "our DFT code", "known_error": "In our tests on 61 crystals, our DFT code and VASP agreed within 0.05 eV on a centre and 1 point on a share nine times in ten, but another choice of orbitals often changes a share by 10 to 60% of itself, and typically moves a centre by 0.1 eV, or by 0.3 for an early metal's d and 0.7 for a metal's p."}, "notes": ["Our DFT code projects the states on free atoms' orbitals, made orthogonal by Löwdin's method, and our own script averages over energy, so counts and shares are approximate.", "A shell's centre is the mean energy of the middle 80% of its filled states, over all its element's atoms, and its marks are the means around their 10% and 90% points. Its count includes its share of the bonds, so a formally empty shell has one too.", "In our tests against measurement (in arXiv:1505.05245 and arXiv:2007.11150), r²SCAN put the d states of Zn and Cd 1.6 to 3.2 eV too high.", "Energies are from the Fermi level, and states are counted down to −12 eV, or −17 for Ba 5p and Zn 3d. A shell may have gaps between its marks, so its centre is a mean and needn't be a level. Weight in a distant band can pull a mark far out, and the centre too.", "Densities of states are of both spins, and are converged to about 5%, except beside narrow peaks and in dips. Those at the Fermi level are averaged over about 0.1 eV, so beside a steep edge they take in its tail.", "The rest of the states lies in shells that aren't named, such as most elements' outer s, or in no orbital, as between the atoms. Most metals' empty p shells aren't projected on, so their neighbours' counts and shares take in part of that weight.", "The empty d shell of Ba is projected on for the shares, and not for the counts.", "The d shell of Ba is wide enough to take in part of the neighbours' states, so its weight at the Fermi level can be too high.", "These states are calculated without spin–orbit coupling, which would split Ba 5p."], "values": {"filled_shells": {"Ba 5p": {"electrons_per_atom": 6.0, "centre_eV": -14.21, "lower_mark_eV": -14.5, "upper_mark_eV": -13.9}, "Ag 4d": {"electrons_per_atom": 9.9, "centre_eV": -4.84, "lower_mark_eV": -5.0, "upper_mark_eV": -4.7}, "Zn 3d": {"electrons_per_atom": 10.0, "centre_eV": -7.2, "lower_mark_eV": -7.2, "upper_mark_eV": -7.1}}, "states_at_the_fermi_level_per_eV_per_atom": 1.02, "mean_states_per_eV_per_atom_in_ranges_from_the_fermi_level": {"−1.5 to 0 eV": 0.55, "−0.3 to 0 eV": 0.85, "0 to 0.3 eV": 0.83, "0 to 1.5 eV": 0.81}, "shares_at_the_fermi_level_percent": {"Ba 5d": 62, "Ag 4d": 1, "the rest": 37}, "states_at_the_fermi_level_per_eV_per_atom_of_its_element": {"Ba 5d": 1.27, "Ag 4d": 0.042, "Zn 3d": 0.008}}, "structure": {"cell": {"a": 4.074, "c": 12.311}, "sites": [["Ba", "1a", 0, 0, 0], ["Ba", "2g", 0, 0, 0.3309], ["Ag", "1d", 0.5, 0.5, 0.5], ["Zn", "2h", 0.5, 0.5, 0.1653]], "relaxed_in": "r²SCAN", "starting_structure": "a calculated one from the Alexandria database"}, "ground_state": {"method": "r²SCAN", "program": "our DFT code", "energy_above_hull_meV_per_atom": 37, "magnetic_order": "none"}, "notes_on_the_results": {"notes": ["Within 1.5 eV of the Fermi level the density of states, per eV and atom and averaged over about 0.1 eV, is highest (1.24) at +0.95 eV. It stays above half of that from +0.48 to +1.38 eV. Within 1.5 eV of the Fermi level it is lowest (0.071) at the lower end of that range."]}, "run_times": {"this_property": ["Our DFT code, r²SCAN single point with density of states, 2 runs (6 atoms, 243 k-points, 1,536-point k-mesh for the density of states): 36 to 40 s each on 4 vCPUs (AMD EPYC).", "Of these, the runs added for the analysis of the shells (methods run: r²SCAN) used 2.4 vCPU-minutes.", "Of these, the runs added for the analysis of the Fermi level (methods run: r²SCAN) used 2.7 vCPU-minutes.", "A calculation may also rest on runs that weren't added for it."]}}